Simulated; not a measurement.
{"formula": "Ti5Ni7", "space_group": "P-3m1", "property": "relaxed structure and formation energy", "method": {"name": "r²SCAN", "program": "dft", "known_error": "On alloys and other crystals with few anions or none in our tests, it missed measured formation enthalpies by 0.05 eV per atom and volumes by 1.5% on average. Its competing phases and elements may have used any of our builds. Put on one zero, their energies agreed within 0.13 meV per atom in nine of ten, but about one magnetic run in fifty ended in another state."}, "notes": ["A learned potential took the relaxation's first steps, and DFT finished it. No distortion of lower symmetry was looked for, except any that an order of spins or orbitals brings, so the crystal may be unstable against one.", "The hull is built from a list of measured and predicted phases of these elements, in the same method. Most of those were relaxed by a learned potential and then loosely by DFT, which in a few left the potential's cell as it was.", "In our tests the cohesive energies of 22 transition metals missed by 0.4 eV per atom on average, and a compound carries its elements' errors in proportion.", "The states at the Fermi level are averaged over about 0.1 eV.", "A label such as Ti1 counts that element's sites, in the structure's order.", "The formation energy is relative to ω-Ti (lower in r²SCAN than its usual form) and ferromagnetic fcc Ni.", "Our list of phases has no other structure of this formula, so none was compared.", "r²SCAN can give a metal moments that are too large, or that the real one lacks, and can choose the wrong order."], "caution": "Some of these results are doubtful; see the notes after them.", "values": {"formation_energy_eV_per_atom": -0.34, "energy_above_hull_meV_per_atom": 82, "cohesive_energy_eV_per_atom": 5.01, "band_gap_eV": 0.0, "states_at_fermi_level_per_eV_per_atom": 0.8, "unenhanced_sommerfeld_coefficient_mJ_per_K2_per_mol_of_atoms": 1.89, "density_g_per_cm3": 7.03, "volume_Å3_per_atom": 12.8, "magnetic_order": "antiferromagnetic", "kind_of_order_is_decided_in_this_method": false, "net_moment_μB_per_formula_unit": 0.0, "dimensions_of_bonding": 3, "is_polar": false, "nearest_neighbours_Å": {"Ni–Ni": 2.34, "Ti–Ni": 2.41}, "neighbours": {"Ti1": "6 Ni at 2.41 Å and 6 Ti at 2.81 Å [icosahedron]", "Ti2": "9 Ni (3 at 2.77 and 6 at 2.82 Å) and 7 Ti (1 at 2.78, 3 at 2.81 and 3 at 2.93 Å)", "Ti3": "12 Ni (6 at 2.74 and 6 at 2.83 Å) and 4 Ti (1 at 2.78 and 3 at 3.01 Å)", "Ni1": "6 Ni at 2.37 Å and 6 Ti at 2.83 Å [icosahedron]", "Ni2": "5 Ni (2 at 2.34, 1 at 2.37 and 2 at 2.46 Å) and 7 Ti (1 at 2.41 and 6 at 2.74 to 2.83 Å) [icosahedron]"}, "lowest_mixture_of_other_formulas": [{"formula": "TiNi", "space_group": "Cmcm", "share_of_atoms": 0.667, "formation_energy_eV_per_atom": -0.4, "structure_is_from": "the Materials Project"}, {"formula": "TiNi3", "space_group": "P6_3/mmc", "share_of_atoms": 0.333, "formation_energy_eV_per_atom": -0.465, "structure_is_from": "the Materials Project"}], "energy_above_that_mixture_meV_per_atom": 82}, "structure": {"cell": {"a": 4.802, "c": 7.689}, "sites": [["Ti", "1a", 0, 0, 0], ["Ti", "2d", "1/3", "2/3", 0.0616], ["Ti", "2d", "1/3", "2/3", 0.4238], ["Ni", "1b", 0, 0, 0.5], ["Ni", "6i", 0.1707, 0.8293, 0.747]], "relaxed_in": "r²SCAN", "before_relaxation": {"source": "a guess, made by putting other elements into another crystal's structure, and relaxing or resizing it with learned potentials", "space_group": "P-3m1", "cell": {"a": 4.779, "c": 7.727}, "sites": [["Ti", "1a", 0, 0, 0], ["Ti", "2d", "1/3", "2/3", 0.0547], ["Ti", "2d", "1/3", "2/3", 0.4211], ["Ni", "1b", 0, 0, 0.5], ["Ni", "6i", 0.1707, 0.8293, 0.7451]]}}, "notes_on_the_results": {"notes": ["The relaxed crystal is itself among the listed phases, one built by analogy with a form of Ti₅Mn₇.", "The magnetic order is undecided, since the lowest states are too close to rank with confidence."]}, "run_times": {"relaxation_and_ground_state": ["The learned potential PET-OMat, first guess at the structure, which DFT may not use (12 atoms): 7 s on 4 vCPUs (AMD EPYC).", "r²SCAN single point, 12 runs (12 atoms): from 18 s (288 k-points, light settings) to 76 s (288 k-points, spin-polarised, light settings) on 4 vCPUs (Intel Xeon), summing to 9.8 min.", "r²SCAN single point, 16 runs (spin-polarised): from 16 s (24 atoms, 144 k-points, light settings) to 2.8 min (24 atoms, 400 k-points) on 16 vCPUs (Intel Xeon), summing to 13 min.", "r²SCAN relaxation, 2 runs (spin-polarised): 31 s (12 atoms, 288 k-points, 6 steps) and 5.4 min (24 atoms, 400 k-points, 4 steps) on 16 vCPUs (Intel Xeon).", "r²SCAN single point with band energies (24 atoms, 400 k-points, bands at 214 k-points, spin-polarised): 4.1 min on 16 vCPUs (Intel Xeon).", "Together these used 6.9 vCPU-hours."]}}